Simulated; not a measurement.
{"material": "amorphous Si₇Ge₅Te₆₁Se₂₇", "family": "selector and phase-change alloys", "design": {"base": "Te", "second": "Se", "second_percent": 27, "third": "Si", "third_percent": 7, "fourth": "Ge", "fourth_percent": 5}, "nominal_atomic_percent": {"Ge": 5.0, "Se": 27.0, "Si": 7.0, "Te": 61.0}, "method": "One cell of this glass, which learned potentials quenched from the melt and DFT then relaxed. One cell's values scatter about the glass's. The melts were cooled under a load, which was chosen to bring six trial glasses near their measured densities. So fast a quench leaves more disorder than a real glass has, and the composition may really crystallise or unmix. VASP then calculated the cells in r²SCAN+rVV10 at one k-point, without spin. A learned potential proposes how the ions follow a strain or a field, and directions in which it slides are pinned. That can leave one cell's modulus a fifth too high. The moduli are Voigt's averages, an upper bound. Neighbours are counted within 0.4 Å of the sum of their covalent radii but not across four-membered rings, and their means are over the atoms. The mean bond length averages each kind of bond's median. The formation energy is from the elements' crystals and molecules, with no correction. The electrons' responses are plain r²SCAN's. The spectrum is of independent electrons on a finer mesh, with the empty bands raised by HSE06's shift. Tauc's line is fitted where α is 100,000 to 400,000 per cm. The index is at 1550 nm, from that spectrum alone. The index leaves out the defects' absorption, below the Tauc gap or under 0.25 eV in r²SCAN. A nearly gapless cell's index can be a fifth from the others'.", "check_against_measurements": {"summary": "Against measurements on chalcogenide films and glasses, this method's mean error, and its root-mean-square error in a change, were: density 3% low and 4% (32 cases, and 1 with no value); Young's modulus 14% low and 20% (32 cases); index 7% high and 11% (18 cases); dielectric constant κ 4% high and 24% (8 cases, and 2 with no value); Tauc gap 22% low and 29% (27 cases). Over amorphous materials of all sorts, they were 1% high and 2% for 50 bond lengths, and 1% high and 13% for 53 coordination numbers. Between like materials the Tauc gap did no better than predicting no change. There were too few cases to judge dielectric constant κ. No formation energy or thermal conductivity was compared.", "properties": {"density": {"bar": "met", "least_change_taken_as_resolved": "10%"}, "Young's modulus": {"bar": "missed, with an error in a change of 20%, against a bar of 13% and 44% for predicting no change", "least_change_taken_as_resolved": "22%"}, "refractive index": {"bar": "missed, with an error in a change of 11%, against a bar of 3.5% and 22% for predicting no change", "least_change_taken_as_resolved": "13%"}, "mean bond length": {"bar": "missed, with an error in a change of 2.7% among films, against a bar of 2% and 22% for predicting no change", "least_change_taken_as_resolved": "4%"}, "mean coordination number": {"bar": "missed, with an error in a change of 13% (15% among films), against a bar of 10% and 69% for predicting no change", "least_change_taken_as_resolved": "17%"}}, "failed": {"Tauc gap, between like materials": "an error in a change of 29%, against a bar of 9% and 24% for predicting no change"}}, "atoms_in_the_cell": {"Ge": 5, "Se": 27, "Si": 7, "Te": 61}, "density_g_per_cm3": 5.107, "youngs_modulus_gpa": 18.922, "mean_coordination": 2.34, "mean_bond_length_angstrom": 2.618, "formation_energy_ev_per_atom": -0.02, "bulk_modulus_gpa": 14.79, "shear_modulus_gpa": 7.352, "failures": [], "structure_from_the_learned_potential": {"cubic_cell_side_angstrom": 14.927, "positions_angstrom": {"Ge": [[11.988, 12.578, 11.85], [13.838, 6.665, 0.637], [7.3, 9.152, 9.559], [7.188, 0.933, 14.612], [7.601, 11.751, 14.677]], "Se": [[9.964, 11.731, 14.603], [6.496, 0.721, 12.313], [11.358, 5.163, 3.954], [0.17, 12.092, 10.007], [9.632, 12.519, 11.78], [9.529, 8.467, 10.092], [14.155, 5.565, 10.177], [0.69, 4.399, 5.282], [1.254, 2.923, 8.768], [0.872, 14.034, 3.249], [9.512, 1.285, 14.399], [13.243, 6.191, 13.326], [14.392, 4.566, 1.655], [3.116, 5.644, 10.697], [8.671, 7.256, 2.549], [3.454, 0.515, 13.789], [13.195, 9.013, 9.132], [0.154, 7.549, 3.821], [12.075, 7.944, 1.598], [1.521, 6.969, 7.996], [7.029, 9.88, 1.128], [10.381, 5.187, 11.573], [1.031, 8.753, 11.308], [9.791, 7.957, 13.681], [10.452, 4.649, 0.432], [6.035, 7.36, 8.688], [12.872, 10.493, 12.645]], "Si": [[0.812, 5.446, 3.289], [10.999, 6.023, 13.624], [1.322, 5.128, 9.382], [14.915, 7.624, 9.592], [14.228, 10.159, 10.85], [9.011, 7.03, 11.751], [10.642, 6.242, 2.083]], "Te": [[9.394, 13.964, 9.492], [7.381, 4.904, 3.532], [1.454, 14.413, 7.581], [5.981, 9.474, 11.845], [0.936, 8.293, 0.49], [3.048, 12.272, 6.733], [4.275, 5.565, 5.853], [12.37, 1.607, 4.343], [7.641, 11.183, 7.972], [3.433, 1.688, 4.664], [3.37, 11.516, 0.871], [12.839, 0.998, 8.197], [0.842, 3.324, 12.866], [10.319, 1.497, 10.37], [6.942, 6.196, 6.307], [6.548, 6.265, 11.76], [0.119, 10.715, 5.968], [3.091, 8.731, 4.072], [9.371, 8.981, 4.776], [10.235, 7.057, 7.019], [12.606, 1.08, 1.542], [6.534, 2.096, 3.884], [9.756, 3.165, 3.645], [6.915, 13.789, 1.25], [10.009, 4.329, 7.615], [3.95, 11.41, 9.206], [14.014, 13.271, 6.097], [14.428, 1.955, 10.518], [11.535, 12.64, 3.59], [5.894, 13.937, 5.49], [6.905, 1.888, 6.898], [2.627, 6.234, 14.82], [4.098, 3.209, 7.306], [14.162, 13.705, 0.587], [6.46, 6.057, 14.565], [5.079, 8.389, 0.218], [8.644, 13.435, 4.991], [12.567, 3.507, 6.968], [3.237, 5.309, 2.483], [3.089, 0.018, 2.307], [5.706, 2.552, 1.012], [12.708, 12.841, 9.328], [0.581, 1.952, 4.352], [3.51, 0.61, 9.55], [2.205, 13.931, 12.186], [1.772, 11.107, 3.35], [13.008, 14.615, 13.12], [5.164, 9.813, 5.559], [6.24, 12.174, 12.506], [1.325, 11.836, 13.979], [13.202, 7.175, 5.739], [1.791, 1.827, 0.363], [9.478, 0.537, 6.664], [10.011, 14.906, 1.668], [7.968, 2.654, 11.577], [5.492, 13.674, 9.38], [3.444, 3.492, 12.074], [5.862, 11.744, 3.729], [10.217, 10.526, 7.058], [9.996, 10.81, 2.225], [12.523, 9.79, 4.97]]}}, "structure_relaxed_by_dft": {"cubic_cell_side_angstrom": 15.046, "positions_angstrom": {"Ge": [[12.018, 12.707, 11.829], [13.903, 6.753, 0.71], [7.309, 9.226, 9.65], [7.218, 0.981, 14.665], [7.59, 11.861, 14.838]], "Se": [[9.974, 11.774, 14.79], [6.461, 0.918, 12.364], [11.257, 4.97, 3.915], [0.134, 12.167, 10.022], [9.669, 12.713, 11.742], [9.537, 8.447, 10.103], [14.346, 5.564, 10.374], [0.768, 4.241, 5.188], [1.363, 2.938, 8.894], [0.712, 13.951, 3.167], [9.531, 1.328, 14.428], [13.368, 6.344, 13.485], [14.42, 4.618, 1.671], [3.126, 5.633, 10.976], [8.687, 7.191, 2.481], [3.483, 0.38, 13.941], [13.367, 9.007, 9.176], [0.299, 7.54, 3.953], [12.092, 7.908, 1.753], [1.582, 6.962, 8.164], [6.802, 10.151, 1.288], [10.549, 5.287, 11.649], [1.007, 8.857, 11.439], [9.871, 8.028, 13.768], [10.518, 4.655, 0.307], [5.849, 7.61, 8.726], [12.904, 10.624, 12.638]], "Si": [[0.8, 5.439, 3.271], [11.126, 6.115, 13.706], [1.389, 5.132, 9.567], [0.039, 7.632, 9.743], [14.324, 10.244, 10.88], [9.099, 7.074, 11.845], [10.701, 6.134, 2.05]], "Te": [[9.607, 14.179, 9.433], [7.35, 5.216, 3.647], [1.599, 14.558, 7.638], [6.029, 9.531, 11.97], [0.864, 8.414, 0.61], [3.197, 12.386, 6.784], [4.424, 5.444, 5.886], [12.739, 1.385, 4.333], [7.767, 11.25, 8.076], [3.525, 1.46, 4.642], [3.255, 11.704, 0.806], [13.098, 1.094, 8.208], [0.894, 3.211, 13.209], [10.509, 1.517, 10.517], [6.923, 6.454, 6.514], [6.657, 6.265, 11.905], [0.289, 10.779, 6.046], [3.431, 8.858, 4.004], [9.472, 9.009, 4.859], [10.354, 7.098, 7.049], [12.591, 1.068, 1.527], [6.113, 1.96, 3.462], [9.402, 3.282, 3.402], [6.888, 13.971, 1.235], [10.235, 4.376, 7.542], [4.059, 11.549, 9.287], [14.346, 13.34, 5.976], [14.598, 1.893, 10.521], [11.264, 12.898, 3.701], [6.057, 14.444, 6.283], [7.099, 1.965, 7.116], [2.462, 6.364, 14.831], [4.432, 3.16, 7.575], [14.083, 13.746, 0.555], [6.486, 6.242, 14.658], [5.071, 8.546, 0.198], [8.631, 13.639, 5.261], [12.857, 3.57, 6.964], [3.173, 5.408, 2.329], [3.13, 14.585, 2.507], [5.772, 2.806, 0.849], [12.792, 12.985, 9.316], [0.552, 1.866, 4.086], [3.618, 0.646, 9.582], [2.144, 14.047, 12.303], [1.779, 11.028, 3.413], [13.03, 14.729, 13.187], [5.313, 10.086, 5.671], [6.229, 12.223, 12.648], [1.203, 12.004, 14.082], [13.35, 7.173, 5.717], [1.815, 1.723, 0.381], [9.868, 0.666, 6.69], [9.981, 15.026, 1.62], [8.108, 2.637, 11.51], [5.629, 13.821, 9.551], [3.478, 3.444, 12.264], [5.983, 12.189, 4.06], [10.317, 10.484, 7.103], [10.161, 10.879, 2.191], [12.772, 9.817, 5.09]]}}, "run_times": ["melt and quench on a learned NEP in LAMMPS, and an anneal on PET-MAD-S 1.6, 6 runs (100 atoms): 775 to 831 s each on 4 vCPUs (AMD EPYC).", "r²SCAN+rVV10 relaxation in VASP, 6 runs (100 atoms): 491 to 3,501 s each on 16 vCPUs (AMD EPYC, Intel Xeon).", "r²SCAN response to a field in VASP, with no result, 2 runs: 113 to 9,838 s each on 16 vCPUs (AMD EPYC).", "r²SCAN+rVV10 elastic constants in VASP, 6 runs (100 atoms): 1,067 to 1,916 s each on 16 vCPUs (AMD EPYC, Intel Xeon).", "HSE06 levels in VASP, 4 runs (100 atoms): 156 to 204 s each on 16 vCPUs (AMD EPYC, Intel Xeon).", "r²SCAN optical spectrum in VASP, 4 runs (100 atoms): 441 to 753 s each on 16 vCPUs (AMD EPYC).", "r²SCAN response to a field in VASP, 2 runs (100 atoms): 2,031 to 6,487 s each on 16 vCPUs (AMD EPYC).", "a step, with no result: 345 s on 16 vCPUs (AMD EPYC)."]}